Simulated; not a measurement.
{"formula": "LaGaGe", "space_group": "P3m1", "property": "orbital make-up of the electronic states", "method": {"name": "r²SCAN, with Löwdin's projections of the states", "program": "our DFT code", "known_error": "In our tests on 61 crystals, our DFT code and VASP agreed within 0.05 eV on a centre and 1 point on a share nine times in ten, but another choice of orbitals often changes a share by 10 to 60% of itself, and typically moves a centre by 0.1 eV, or by 0.3 for an early metal's d and 0.7 for a metal's p."}, "notes": ["Our DFT code projects the states on free atoms' orbitals, made orthogonal by Löwdin's method, and our own script averages over energy, so counts and shares are approximate.", "A shell's centre is the mean energy of the middle 80% of its filled states, over all its element's atoms, and its marks are the means around their 10% and 90% points. Its count includes its share of the bonds, so a formally empty shell has one too.", "Energies are from the Fermi level, and states are counted down to −12 eV, or −17 for La 5d, Ga 4s, Ga 4p, Ge 4s and Ge 4p. A shell may have gaps between its marks, so its centre is a mean and needn't be a level. Weight in a distant band can pull a mark far out, and the centre too.", "Densities of states are of both spins, and are converged to about 5%, except beside narrow peaks and in dips. Those at the Fermi level are averaged over about 0.1 eV, so beside a steep edge they take in its tail.", "The rest of the states lies in shells that aren't named, such as most elements' outer s, or in no orbital, as between the atoms. Most metals' empty p shells aren't projected on, so their neighbours' counts and shares take in part of that weight.", "The d shell of La is wide enough to take in part of the neighbours' states, so its weight in the filled states and at the Fermi level can be too high.", "The f shell of La is empty in the free atom, so its count is mixed in from other states, and its weight in the filled states and at the Fermi level depends much on the projection."], "values": {"filled_shells": {"La 5d": {"electrons_per_atom": 2.1, "centre_eV": -2.47, "lower_mark_eV": -7.7, "upper_mark_eV": -0.7}, "La 4f": {"electrons_per_atom": 0.2, "centre_eV": -1.82, "lower_mark_eV": -5.3, "upper_mark_eV": -0.4}, "Ga 4s": {"electrons_per_atom": 1.1, "centre_eV": -7.02, "lower_mark_eV": -10.3, "upper_mark_eV": -3.2}, "Ga 4p": {"electrons_per_atom": 2.0, "centre_eV": -3.4, "lower_mark_eV": -9.1, "upper_mark_eV": -1.3}, "Ge 4s": {"electrons_per_atom": 1.2, "centre_eV": -9.16, "lower_mark_eV": -10.6, "upper_mark_eV": -5.0}, "Ge 4p": {"electrons_per_atom": 2.8, "centre_eV": -3.21, "lower_mark_eV": -6.7, "upper_mark_eV": -1.5}}, "states_at_the_fermi_level_per_eV_per_atom": 0.17, "mean_states_per_eV_per_atom_in_ranges_from_the_fermi_level": {"−1.5 to 0 eV": 0.33, "−0.3 to 0 eV": 0.097, "0 to 0.3 eV": 0.25, "0 to 1.5 eV": 0.66}, "shares_at_the_fermi_level_percent": {"La 5d": 37, "Ga 4p": 20, "La 4f": 15, "Ge 4p": 14, "Ga 4s": 6, "Ge 4s": 5, "the rest": 4}, "states_at_the_fermi_level_per_eV_per_atom_of_its_element": {"La 5d": 0.18, "La 4f": 0.072, "Ga 4s": 0.03, "Ga 4p": 0.098, "Ge 4s": 0.023, "Ge 4p": 0.07}}, "structure": {"cell": {"a": 4.226, "c": 4.604}, "sites": [["La", "1a", 0, 0, 0], ["Ga", "1b", "1/3", "2/3", 0.4145], ["Ge", "1c", "2/3", "1/3", 0.5633]], "relaxed_in": "r²SCAN", "starting_structure": "a calculated one from the Alexandria database"}, "ground_state": {"method": "r²SCAN", "program": "our DFT code", "energy_above_hull_meV_per_atom": 0, "magnetic_order": "none"}, "notes_on_the_results": {"notes": ["Within 1.5 eV of the Fermi level the density of states, per eV and atom and averaged over about 0.1 eV, is highest (1.44) at the upper end of that range. Within 1.5 eV of the Fermi level it is lowest (0.093) at −0.15 eV."]}, "run_times": {"this_property": ["Our DFT code, r²SCAN single point with density of states (3 atoms, 800 k-points, 4,536-point k-mesh for the density of states): 36 s on 4 vCPUs (AMD EPYC)."]}}